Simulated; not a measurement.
{"formula": "V2O3(SeO3)2", "space_group": "P2_1/c", "property": "point defect", "of": {"defect": "N on O's site", "site": ["O", "4e", 0.0643, 0.537, 0.8412]}, "method": {"name": "r²SCAN+rVV10 supercell at one k-point, searched from several starting structures in PBEsol, corrected for its size, and set against HSE06's band edges", "program": "VASP 6.6.1, with our DFT code for the band edges and the permittivity, and pydefect 0.10.1 for the correction", "known_error": "Twenty-four acceptors' levels were 0.26 eV from measured ones on average, and mostly too deep; formation energies were 0.5 eV off for Schottky and Frenkel pairs, nearly all in halides, and a like calculation of neutral oxygen vacancies was 0.8 eV off."}, "notes": ["N₂ and O₂ are taken as no richer than at 1000 K and 1 bar, and all else is at 0 K.", "The remaining notes are on the crystal's structure and ground state.", "In our tests on thirteen oxides of pentavalent V, the gap in r²SCAN was from 13% narrower than the measured one to 30% wider, and more often wider."], "caution": "Some of these results are doubtful; see the notes after them.", "structure": {"cell": {"a": 7.046, "b": 7.008, "c": 13.91, "beta": 101.2}, "sites": [["V", "4e", 0.0385, 0.1688, 0.4253], ["V", "4e", 0.388, 0.1286, 0.6313], ["Se", "4e", 0.0435, 0.72, 0.3581], ["Se", "4e", 0.4016, 0.6787, 0.6266], ["O", "4e", 0.0643, 0.537, 0.8412], ["O", "4e", 0.0918, 0.6967, 0.4829], ["O", "4e", 0.1708, 0.1707, 0.8932], ["O", "4e", 0.1864, 0.0618, 0.5305], ["O", "4e", 0.2023, 0.7355, 0.1656], ["O", "4e", 0.2025, 0.1924, 0.1654], ["O", "4e", 0.4672, 0.0974, 0.766], ["O", "4e", 0.4717, 0.7281, 0.4073], ["O", "4e", 0.4924, 0.1029, 0.3867]], "relaxed_in": "r²SCAN+rVV10", "starting_structure": "a calculated one from the Materials Project"}, "values": {"host_band_gap_eV": 3.3, "stable_charges": [3, 2, 1, -1], "further_charges_may_be_stable": true, "transition_levels": [{"charges": "+3/+2", "above_valence_band_eV": 0.27, "below_conduction_band_eV": 3.03}, {"charges": "+2/+1", "above_valence_band_eV": 1.56, "below_conduction_band_eV": 1.74}, {"charges": "+1/-1", "above_valence_band_eV": 1.91, "below_conduction_band_eV": 1.39}], "formation_energy_with_fermi_level_at_valence_band_top_eV": {"+3": 0.38, "+2": 0.65, "+1": 2.21, "0": 4.15, "-1": 6.03}, "formation_energy_with_fermi_level_in_mid_gap_eV": 3.86, "growth_for_these_energies": {"favours_the_defect": "most", "chemical_potentials_from_elements_at_0_K_eV": {"N": -1.03, "O": -1.19}, "in_equilibrium_with": ["N₂ gas at 1000 K and 1 bar", "elemental Se", "solid V₂O₅ from our own calculations"]}, "unpaired_electrons": {"+3": 0, "+2": 1, "+1": 0, "-1": 0}, "capture_of_a_carrier": {"charge_before": -1, "captures": "hole", "zero_phonon_line_eV": 1.88, "relaxation_energy_eV": 0.9, "mean_phonon_energy_meV": 59, "huang_rhys_factor": 15.3, "classical_barrier_to_nonradiative_capture_eV": 0.27, "emission_peak_if_radiative_eV": 0.98, "emission_width_at_300_K_eV": 0.6}}, "ground_state": {"method": "r²SCAN+rVV10", "program": "our DFT code", "energy_above_hull_meV_per_atom": 0, "magnetic_order": "none"}, "notes_on_the_results": {"notes": ["Charges from +3 to −1 were calculated, in a supercell of 104 atoms whose images lie 9.9 Å apart. There, at one mean-value k-point, away from Γ, VASP relaxed 18 defect structures with PBEsol, and then, with r²SCAN+rVV10, the best at each charge that the defect held. A relaxation stops, often at its first step in the second functional, once it is predicted to gain under 4 meV more in the first or 8 meV in the second, and that gain is counted. One that runs out of steps may have up to 50 meV left. The size correction (after Kumagai and Oba) uses a static permittivity of 5 to 26 by axis. Of three sites it is on the one that is lowest at a charge of −1, by 0.17 and 0.30 eV in PBEsol. Its other charges were started only there, and on another site its levels may differ. Of the nine sites that O has, only three were calculated.", "Aligned by the mean electrostatic potential, HSE06's valence-band top lies 0.55 eV below r²SCAN+rVV10's, and its conduction-band bottom 0.56 eV above r²SCAN+rVV10's, whose gap is 2.20 eV with the supercell's settings. Unless it is said below, a deep level stays put while those edges move, so its depth changes by that edge's shift.", "The level (+1/−1) takes more than one electron at once, but there the charge 0 lies 0.03 eV higher, so near that a negative U isn't shown.", "At a charge of −1, it has 1 Se at 1.72 Å and 1 V at 1.81 Å, where O had 1 Se at 1.73 Å and 1 V at 1.89 Å. At a charge of +1, it has 1 O at 1.39 Å and 1 V at 1.94 Å, where O had 1 Se at 1.73 Å and 1 V at 1.89 Å (of which 1 Se is now 1.93 Å away), and lies 0.4 Å off the site, and one O atom has moved 1.2 Å towards the defect's site. At a charge of +2, with one unpaired electron and 83% of the atoms' spin on one N and one O, it has 1 O at 1.29 Å and 1 V at 1.96 Å, where O had 1 Se at 1.73 Å and 1 V at 1.89 Å (of which 1 Se is now 2.03 Å away), and lies 0.3 Å off the site, and one O atom has moved 1.3 Å towards the defect's site. At a charge of +3, it has 2 O at 1.45 Å and 1 V at 2.00 Å, where O had 1 Se at 1.73 Å and 1 V at 1.89 Å (of which 1 Se is now 2.97 Å away), and lies 1.3 Å off the site.", "At a charge of −1 the defect can capture a hole from the valence-band top, which frees 1.88 eV. The atoms then move, by 2.2 amu^½ Å in mass-weighted distance, and give 0.90 eV to phonons, so the emission peaks at 0.98 eV. Of that relaxation, 0.23 eV is the correction for the cell's size, mostly for the ions' polarisation beyond it. The motion and its forces are only those within the cell. By the forces that set off that motion, the phonons' mean energy is 59 meV, and so the Huang–Rhys factor is 15. That makes the band 0.54 eV wide at half its height in the cold, and 0.60 eV at 300 K. The two states' parabolas cross 0.27 eV up, which is the classical barrier to capture without light. Any error in HSE06's gap passes into these energies. This capture is at the level (0/−1), 1.88 eV above the valence-band top and 1.42 eV below the conduction-band bottom. That isn't among the levels above, since the state at a charge of 0 misses being stable by 0.03 eV where it comes nearest. In that state, with one unpaired electron and 63% of the atoms' spin on one N, it has 1 Se at 1.80 Å and 1 V at 1.95 Å, where O had 1 Se at 1.73 Å and 1 V at 1.89 Å. Stiff modes rule the phonons' mean energy, so the Huang–Rhys factor is a lower bound. The hole is taken from its band's edge, though by this method it first traps itself in this crystal, by 0.55 eV, which would lower the zero-phonon line by as much. In our tests in GaN, this method's emission peaks were 0.15 to 0.9 eV too low.", "That near the valence-band top, and at so high a charge, (+3/+2) may not lie in the gap at all, given the error of the correction for the cell's size.", "The level (+3/+2) lies inside r²SCAN's own valence band, and would leave the gap if it moved with that edge to HSE06's. By this method, the last hole at a charge of +3 is bound hardly more deeply, if at all, than one that traps itself in the perfect crystal, which gains 0.55 eV with its self-interaction avoided. So it may belong or pass to the host, and that charge may not be stable. Only the nearest neighbours are listed, so longer bonds may be left out. In such a compound of V, HSE06's gap may be too wide as well as too narrow, and the levels' depths err with it. The edges' error also passes into the formation energies of charged states, and of those with a shallow or localised carrier.", "The remaining notes are on the crystal's structure and ground state.", "Learned potentials relaxed some other structures of this formula and put them higher, and DFT didn't calculate them, so one may still be lower."]}, "run_times": {"this_property": ["Our DFT code, r²SCAN single point, 2 runs (52 atoms): 10 s (18 k-points) and 24 s (72 k-points) on 16 vCPUs (AMD EPYC).", "Our DFT code, r²SCAN single point with band energies, 3 runs (52 atoms): from 13 s (18 k-points, bands at 5 k-points) to 37 s (18 k-points, bands at 66 k-points) on 16 vCPUs (AMD EPYC), summing to 64 s.", "Our DFT code, HSE06 single point (52 atoms, 18 k-points): 4.8 min on 32 vCPUs (AMD EPYC).", "Our DFT code, r²SCAN DFPT Γ-point phonons, permittivity and Born charges with their ground state (52 atoms, 24 k-points, further k-points of its own for the field's response): 5.8 min on 16 vCPUs (AMD EPYC).", "pydefect, finite-size charge corrections, 20 runs: 2 to 4 s each on 4 vCPUs (AMD EPYC), summing to 61 s.", "Its runs, timed or not, include those on the perfect crystal, and any on an element, but not those behind its hull of competing phases."]}}